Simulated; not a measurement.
{"material": "amorphous As₄₁Ge₂₈Te₂₄Se₇", "family": "selector and phase-change alloys", "design": {"base": "As", "second": "Ge", "second_percent": 28, "third": "Se", "third_percent": 7, "fourth": "Te", "fourth_percent": 24}, "nominal_atomic_percent": {"As": 41.0, "Ge": 28.0, "Se": 7.0, "Te": 24.0}, "method": "One cell of this glass, which learned potentials quenched from the melt and DFT then relaxed. One cell's values scatter about the glass's. The melts were cooled under a load, which was chosen to bring six trial glasses near their measured densities. So fast a quench leaves more disorder than a real glass has, and the composition may really crystallise or unmix. VASP then calculated the cells in r²SCAN+rVV10 at one k-point, without spin. A cell counts as relaxed if no force is over 0.15 eV/Å. A learned potential proposes how the ions follow a strain or a field, and directions in which it slides are pinned. That can leave one cell's modulus a fifth too high. The moduli are Voigt's averages, an upper bound. Neighbours are counted within 0.4 Å of the sum of their covalent radii but not across four-membered rings, and their means are over the atoms. The mean bond length averages each kind of bond's median. The formation energy is from the elements' crystals and molecules, whose runs had their own cutoff and k-meshes, with no correction. The electrons' responses are plain r²SCAN's. The spectrum is of independent electrons on a finer mesh, with the empty bands raised by HSE06's shift. Tauc's line is fitted where α is 100,000 to 400,000 per cm. The index is at 1550 nm, from that spectrum alone. The index leaves out the defects' absorption, below the Tauc gap or under 0.25 eV in r²SCAN. A nearly gapless cell's index can be a fifth from the others'.", "check_against_measurements": {"summary": "Against measurements on chalcogenide films and glasses, this method's mean error, and its root-mean-square error in a change, were: density 3% low and 4% (32 cases, and 1 with no value); Young's modulus 14% low and 20% (32 cases); index 7% high and 11% (18 cases); dielectric constant κ 4% high and 24% (8 cases, and 2 with no value); Tauc gap 22% low and 29% (27 cases). Over amorphous materials of all sorts, they were 1% high and 2% for 50 bond lengths, and 1% high and 13% for 53 coordination numbers. Between like materials the Tauc gap did no better than predicting no change. There were too few cases to judge dielectric constant κ. No formation energy or thermal conductivity was compared.", "properties": {"density": {"bar": "met", "least_change_taken_as_resolved": "10%"}, "Young's modulus": {"bar": "missed, with an error in a change of 20%, against a bar of 13% and 44% for predicting no change", "least_change_taken_as_resolved": "22%"}, "refractive index": {"bar": "missed, with an error in a change of 11%, against a bar of 3.5% and 22% for predicting no change", "least_change_taken_as_resolved": "13%"}, "mean bond length": {"bar": "missed, with an error in a change of 2.7% among films, against a bar of 2% and 22% for predicting no change", "least_change_taken_as_resolved": "4%"}, "mean coordination number": {"bar": "missed, with an error in a change of 13% (15% among films), against a bar of 10% and 69% for predicting no change", "least_change_taken_as_resolved": "17%"}}, "failed": {"Tauc gap, between like materials": "an error in a change of 29%, against a bar of 9% and 24% for predicting no change"}}, "atoms_in_the_cell": {"As": 42, "Ge": 29, "Se": 7, "Te": 25}, "density_g_per_cm3": 5.259, "youngs_modulus_gpa": 32.999, "mean_coordination": 2.99, "mean_bond_length_angstrom": 2.55, "formation_energy_ev_per_atom": 0.072, "refractive_index": 4.533, "tauc_gap_ev": 0.48, "bulk_modulus_gpa": 24.533, "shear_modulus_gpa": 12.932, "hse06_gap_between_levels_at_gamma_ev": 0.63, "failures": ["It gave no response to a field. Its Born charges missed their sum rule by over 0.1 e an atom, as a stalled run's can, and it is left out."], "structure_from_the_learned_potential": {"cubic_cell_side_angstrom": 14.2, "positions_angstrom": {"As": [[10.274, 6.11, 5.505], [13.579, 6.829, 7.12], [13.578, 2.709, 2.842], [10.127, 9.161, 11.618], [6.72, 5.008, 0.633], [1.298, 7.765, 8.321], [1.829, 6.458, 12.669], [11.292, 2.2, 12.763], [3.448, 8.056, 5.491], [8.399, 3.149, 0.73], [2.932, 8.654, 12.481], [0.295, 11.734, 3.76], [1.26, 10.044, 13.764], [11.028, 2.686, 5.133], [7.229, 6.311, 12.723], [6.341, 10.736, 4.495], [3.611, 9.467, 1.765], [4.39, 13.704, 6.301], [2.587, 0.659, 9.547], [3.019, 10.671, 9.094], [8.594, 10.921, 10.862], [13.038, 4.144, 4.821], [11.741, 10.639, 12.812], [9.493, 8.422, 5.199], [8.445, 4.801, 4.424], [4.545, 7.954, 0.052], [10.894, 11.196, 4.754], [3.02, 6.037, 0.591], [8.435, 8.548, 2.989], [1.611, 6.787, 4.305], [11.124, 2.368, 2.689], [3.613, 12.744, 2.717], [4.102, 11.695, 4.907], [12.674, 0.855, 5.685], [8.93, 2.813, 12.525], [13.649, 7.878, 4.895], [10.24, 4.463, 1.773], [1.518, 13.837, 3.381], [0.697, 11.422, 9.713], [12.078, 6.17, 3.785], [11.394, 6.198, 12.652], [5.77, 9.758, 8.804]], "Ge": [[9.228, 5.173, 11.871], [11.605, 0.487, 7.908], [5.035, 8.747, 3.636], [2.166, 9.628, 6.973], [11.862, 3.209, 10.517], [4.51, 1.325, 10.952], [8.981, 11.07, 1.294], [12.421, 13.012, 4.169], [0.426, 11.191, 6.133], [8.457, 13.826, 3.388], [3.173, 6.191, 7.77], [11.611, 12.981, 11.788], [10.505, 3.913, 8.516], [12.253, 10.725, 6.773], [5.884, 2.911, 7.244], [1.919, 7.705, 2.027], [3.995, 4.268, 6.252], [3.634, 5.283, 11.339], [1.6, 13.243, 11.193], [4.794, 0.684, 2.529], [9.854, 0.45, 1.375], [8.668, 8.22, 13.474], [6.751, 0.57, 6.771], [11.763, 4.258, 14.058], [6.807, 6.82, 3.976], [2.164, 0.325, 5.665], [3.849, 12.971, 8.583], [4.902, 3.2, 0.297], [5.591, 13.474, 12.019]], "Se": [[8.949, 5.505, 9.57], [7.17, 9.85, 0.116], [0.774, 13.295, 7.251], [3.45, 12.345, 12.431], [14.156, 8.533, 0.94], [7.733, 4.4, 6.709], [6.908, 12.176, 2.464]], "Te": [[3.158, 2.672, 2.247], [6.061, 3.189, 9.848], [6.212, 9.927, 11.409], [9.208, 12.973, 13.379], [3.09, 2.896, 12.621], [13.497, 1.646, 9.289], [10.281, 7.794, 1.313], [6.808, 1.593, 4.01], [14.028, 13.784, 13.014], [13.946, 9.624, 11.551], [6.354, 13.135, 9.221], [2.042, 4.384, 9.424], [7.168, 7.885, 6.354], [11.836, 8.532, 8.14], [4.794, 5.0, 3.825], [11.437, 12.212, 8.763], [14.132, 4.358, 0.897], [1.754, 2.869, 5.939], [13.228, 5.425, 10.914], [5.139, 7.097, 9.296], [9.111, 12.894, 5.767], [12.052, 13.197, 1.632], [9.318, 1.442, 8.705], [6.073, 0.796, 0.256], [8.415, 9.912, 8.418]]}}, "structure_relaxed_by_dft": {"cubic_cell_side_angstrom": 14.162, "positions_angstrom": {"As": [[10.266, 6.106, 5.539], [13.597, 6.733, 7.087], [13.457, 2.55, 2.781], [10.065, 9.151, 11.552], [6.672, 5.143, 0.643], [1.325, 7.733, 8.286], [1.701, 6.329, 12.787], [11.28, 2.335, 12.809], [3.448, 7.959, 5.401], [8.33, 3.32, 0.729], [2.812, 8.518, 12.364], [0.359, 11.614, 3.734], [1.259, 9.954, 13.725], [10.779, 2.487, 4.962], [7.148, 6.414, 12.666], [6.316, 10.644, 4.427], [3.531, 9.481, 1.668], [4.461, 13.756, 6.163], [2.667, 0.629, 9.499], [3.069, 10.648, 9.008], [8.498, 10.899, 10.787], [12.808, 3.943, 4.792], [11.74, 10.555, 12.792], [9.472, 8.46, 5.163], [8.497, 4.792, 4.434], [4.513, 7.96, 14.113], [10.887, 11.048, 4.712], [3.12, 5.989, 0.621], [8.478, 8.618, 2.946], [1.603, 6.697, 4.266], [10.998, 2.379, 2.486], [3.669, 12.736, 2.704], [4.082, 11.682, 4.91], [12.589, 0.792, 5.599], [8.924, 2.967, 12.523], [13.61, 7.81, 4.864], [10.18, 4.623, 1.757], [1.523, 13.752, 3.341], [0.762, 11.44, 9.674], [12.011, 6.099, 3.779], [11.42, 6.335, 12.597], [5.715, 9.521, 8.782]], "Ge": [[9.234, 5.324, 11.878], [11.542, 0.441, 7.886], [4.984, 8.708, 3.487], [2.181, 9.56, 6.908], [11.793, 3.294, 10.482], [4.571, 1.291, 10.925], [8.928, 11.087, 1.387], [12.434, 12.859, 4.19], [0.443, 11.114, 6.11], [8.303, 13.866, 3.506], [3.162, 6.083, 7.806], [11.59, 12.952, 11.801], [10.356, 3.931, 8.481], [12.226, 10.643, 6.762], [6.021, 2.809, 7.259], [1.926, 7.637, 2.006], [4.044, 4.128, 6.334], [3.498, 5.198, 11.381], [1.674, 13.235, 11.167], [4.842, 0.746, 2.572], [9.953, 0.195, 1.63], [8.594, 8.302, 13.435], [7.252, 0.511, 7.117], [11.788, 4.415, 14.024], [6.765, 6.782, 3.723], [2.158, 0.27, 5.632], [3.904, 12.94, 8.43], [4.769, 3.294, 0.278], [5.58, 13.42, 12.149]], "Se": [[8.953, 5.635, 9.559], [7.126, 9.949, 0.147], [0.716, 13.238, 7.211], [3.394, 12.373, 12.59], [14.102, 8.394, 0.902], [7.695, 4.541, 6.732], [6.872, 12.249, 2.409]], "Te": [[3.058, 2.559, 2.173], [6.134, 3.195, 9.913], [6.125, 9.912, 11.357], [9.2, 13.321, 13.458], [3.003, 2.755, 12.563], [13.419, 1.717, 9.194], [10.3, 7.824, 1.249], [6.812, 1.816, 3.998], [14.006, 13.856, 12.901], [13.901, 9.61, 11.502], [6.42, 13.031, 9.118], [1.874, 4.375, 9.434], [7.027, 7.966, 6.116], [11.833, 8.408, 8.09], [4.708, 4.958, 3.955], [11.443, 12.133, 8.8], [14.154, 4.349, 0.971], [1.743, 2.817, 5.944], [13.191, 5.525, 10.769], [5.23, 6.929, 9.261], [9.061, 12.792, 5.785], [12.169, 13.075, 1.634], [9.249, 1.364, 8.925], [6.095, 0.907, 0.273], [8.353, 9.752, 8.421]]}}, "run_times": ["melt and quench on a learned NEP in LAMMPS, and an anneal on PET-MAD-S 1.6, 6 runs (97 to 103 atoms): 899 to 1,317 s each on 4 vCPUs (AMD EPYC).", "r²SCAN+rVV10 relaxation in VASP, 6 runs (97 to 103 atoms): 510 to 1,717 s each on 16 vCPUs (AMD EPYC).", "r²SCAN response to a field in VASP, 3 runs (97 to 103 atoms): 1,983 to 5,047 s each on 16 vCPUs (AMD EPYC, Intel Xeon).", "r²SCAN+rVV10 force constants in VASP (97 atoms): 632 s on 16 vCPUs (AMD EPYC).", "r²SCAN+rVV10 elastic constants in VASP, 6 runs (97 to 103 atoms): 623 to 1,215 s each on 16 vCPUs (AMD EPYC, Intel Xeon).", "HSE06 levels in VASP, 4 runs (97 to 103 atoms): 201 to 217 s each on 16 vCPUs (AMD EPYC, Intel Xeon).", "r²SCAN optical spectrum in VASP, 4 runs (97 to 103 atoms): 295 to 524 s each on 16 vCPUs (AMD EPYC, Intel Xeon).", "r²SCAN response to a field in VASP, with no result: 3,492 s on 16 vCPUs (Intel Xeon)."]}